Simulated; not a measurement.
{"formula": "EuCu", "space_group": "Pnma", "property": "surface energy and work function", "of": {"face": "(0 0 1)", "termination": "Cu, with Eu at 0.13 Å beneath it as cut"}, "method": {"name": "r²SCAN on a slab", "program": "dft", "known_error": "In our r²SCAN tests on four faces of Fe and Ni, work functions were 0.25 to 1.0 eV too low, and Fe's mean surface energy matched measurement; other magnets' are untested."}, "notes": ["The slab was started in the crystal's magnetic order, and no other was tried at the face.", "The surface stress is rough: in our test on one face of a metal, it went from 0.8 to 1.9 N/m with the mesh and the thickness.", "The moments are sizes, for each element's outermost atoms, however deep those lie. Each is within a sphere whose radius is about 0.4 of its atom's shortest bond, so a change in that bond at the face changes the value by that alone.", "The cut breaks 17.8 Eu–Cu (3.04 to 3.28 Å), 17.8 Eu–Eu (3.81 Å) and 5.9 Cu–Cu (2.49 Å) bonds per nm², for the two new faces together.", "The slab is bare and stoichiometric. A learned potential (PET-OMat) chose its cut and starting positions, from which r²SCAN relaxed it. A reconstruction may have been missed, and no other thickness was tried.", "The remaining notes are on the crystal's structure and ground state.", "r²SCAN puts Eu's filled 4f levels too high, which narrows the gap of a compound of divalent Eu or closes it, and its volume can be 5% too small.", "r²SCAN can choose the wrong magnetic order in a metal."], "values": {"surface_energy_J_per_m2": 0.81, "work_function_eV": 2.64, "tensile_surface_stress_averaged_over_directions_N_per_m": 0.4, "outer_atoms_move_out_from_slab_middle_A": {"Cu": -0.34}, "moment_within_spheres_of_topmost_atoms_μB": {"Eu": 6.91}, "their_moment_within_spheres_in_the_crystal_μB": {"Eu": 6.86}}, "structure": {"cell": {"a": 7.844, "b": 4.307, "c": 5.871}, "sites": [["Eu", "4c", 0.1783, 0.25, 0.1222], ["Cu", "4c", 0.0293, 0.25, 0.5995]], "relaxed_in": "r²SCAN", "starting_structure": "a calculated one from the Materials Project", "slab": {"atoms": 16, "thickness_A": 11.7, "surface_cell": {"a": 4.31, "b": 7.84, "gamma": 90.0}}}, "ground_state": {"method": "r²SCAN", "program": "dft", "energy_above_hull_meV_per_atom": 0, "magnetic_order": "ferromagnetic"}, "notes_on_the_results": {"notes": ["Another cut of this face gives 0.81 J/m²."]}, "run_times": {"this_property": ["The learned potential PET-OMat, first guess at the structure, which DFT may not use (8 atoms): 7 s on 4 vCPUs (AMD EPYC).", "The learned potential PET-OMat, screening and relaxations of candidate slabs, 3 runs (at most 96 atoms): from 39 s (1 face) to 2.5 min (14 faces) on 16 vCPUs (AMD EPYC), summing to 3.8 min.", "r²SCAN relaxation in a fixed cell, 4 runs (spin-polarised, cell with vacuum, 4 steps): from 46 s (16 atoms, 45 k-points) to 1.8 min (24 atoms, 36 k-points) on 16 vCPUs (AMD EPYC), summing to 4.7 min.", "r²SCAN single point, 7 runs (spin-polarised): from 39 s (8 atoms, 1,092 k-points) to 2.0 min (24 atoms, 78 k-points, cell with vacuum) on 16 vCPUs, summing to 8.7 min.", "Together these used 4.6 vCPU-hours.", "These runs were for 4 cuts of its faces together."]}}